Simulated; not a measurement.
{"formula": "SrMg6Ag2", "space_group": "P4/mmm", "property": "optical response and colour of a metal", "method": {"name": "r²SCAN", "program": "dft", "known_error": "In our tests on 21 metals, its reflectance near 633 nm missed the measured one by 4 percentage points in the median, but by 19 to 28 in copper, TiN and AuAl₂, and in an earlier test by 38 in VN."}, "notes": ["The spectrum is that of independent particles, without local fields or spin–orbit coupling. The free electrons' damping isn't calculated, but taken as 0.1 eV. The transitions between bands are smeared by 0.1 eV, and their lifetimes, which would smooth peaks and dips, are left out.", "A reflectance is a flat surface's at normal incidence, and the colour is that of its mirror reflection in daylight. They and ε are means over polarisations. The film is free-standing and has that mean ε, and the sunlight is AM1.5G. The sphere is far smaller than the wavelength, and a value for a range is a mean over photon energy. The dip is the lowest clear local minimum from 390 to 750 nm, and its place is only rough.", "r²SCAN puts the filled d bands of Ag too high, so any transitions from them begin too low, in a true metal by some tenths of an eV.", "The lowest plasmon is taken as the first energy at which ε₁ rises through zero with an ε₂ under 2, or under 5 if that zero is sharp. The strongest peak of energy loss can lie far higher. Over 8 eV ε₁ often grazes zero, so the plasmon can be many eV wide, and another zero could have counted. Its energy hasn't been tested against measurement."], "structure": {"cell": {"a": 4.517, "c": 10.534}, "sites": [["Sr", "1a", 0, 0, 0], ["Mg", "1b", 0, 0, 0.5], ["Mg", "1d", 0.5, 0.5, 0.5], ["Mg", "4i", 0, 0.5, 0.2883], ["Ag", "2h", 0.5, 0.5, 0.1316]], "relaxed_in": "r²SCAN", "starting_structure": "a calculated one from the Alexandria database"}, "values": {"unscreened_plasma_energy_of_free_electrons_eV": 6.29, "least_unscreened_plasma_energy_over_polarisations_eV": 5.13, "polarisation_of_plasmon_and_onset": "across c", "lowest_plasmon_eV": 9.79, "interband_onset_eV": null, "reflectance_percent": {"450 nm": 85, "550 nm": 81, "633 nm": 80, "650 nm": 80}, "permittivity_at_633_nm": {"ε1": -20, "ε2": 13}, "dip_in_reflectance": {"wavelength_nm": 690, "reflectance_percent": 79}, "interband_ε2": {"0.5 eV": 107, "0.75 eV": 44, "1 eV": 35, "1.25 eV": 22, "1.5 eV": 14, "2 eV": 12, "3 eV": 2.7, "5 eV": 1.1}, "plasmonic_quality_−ε1/ε2_at_633_nm": 1.6, "colour_CIELAB": {"L*": 92, "a*": 0, "b*": -2, "C*": 2}, "sunlight_absorbed_by_an_opaque_piece_percent": 15, "daylight_through_a_10_nm_film_percent": 28, "width_of_hyperbolic_range_eV": 0.0, "absorption_of_a_small_sphere_in_water_um2_per_um3": {"400 to 700 nm": 11, "700 to 1350 nm": 2.3}, "mean_interband_ε2_from_800_to_2500_nm": 38}, "ground_state": {"method": "r²SCAN", "program": "dft", "energy_above_hull_meV_per_atom": 36, "magnetic_order": "none"}, "notes_on_the_results": {"notes": ["The free electrons' plasma energy is 6.29 eV (6.8 across c and 5.1 along c). The plasmon is given for light polarised across c, where the crystal conducts best. With the transitions between bands, the lowest plasmon lies at 9.79 eV, where that polarisation's ε₁ rises through zero and ε₂, with the free electrons' part, is 0.49.", "Up to 8 eV, the mean ε₂ of the transitions between bands has a local peak of 1.4 at 5.5 eV. For light polarised across c, the ε₂ of the transitions between bands is already over 1 at 0.3 eV, the lowest energy that is looked at, so no onset is given. But it falls under 1 higher up. Counting only energies below 5 eV, it stays there longest from 4.20 eV, and that stretch ends at 4.86 eV. A clear window, in which it stays under 1 just above the plasmon, is looked for only where the plasmon lies under 5 eV.", "Between 0.5 and 5 eV, a small sphere of it in water absorbs with its most prominent peak at 4.35 eV, where its cross-section for each volume is 462 μm² per μm³ and ε is −3.7 + 0.82i for the polarisation that absorbs most. The sphere's plasmon needs ε₁ near −3.5 and a small ε₂."]}, "run_times": {"this_property": ["r²SCAN single point with independent-particle optics (9 atoms, 294 k-points, 147-point k-mesh for the optics, 124 bands, k·p interpolation between the k-points): 49 s on 4 vCPUs (AMD EPYC)."]}}